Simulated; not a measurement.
{"formula": "LiSi2B", "space_group": "P4_2/nmc", "property": "Seebeck coefficient against doping and temperature", "of": {"carriers": "holes"}, "method": {"name": "Boltzmann equation at a constant relaxation time, on r²SCAN's bands with spin–orbit coupling", "program": "The DFT code and BoltzTraP2 26.3.1", "known_error": "In our only tests with gaps over 1 eV in r²SCAN, on three oxides and TiCoSb, whose gaps reach 2.2 eV, it fell short of all 14 measured coefficients, typically by a third. Our checks add no k-points between the lines that a note describes, so a value can occasionally be off by several times what they show, above all where many bands cross near an edge, as in a supercell."}, "notes": ["Each mass is that of one parabolic band with as many holes and the same conductivity or Seebeck coefficient.", "The values without an axis are for grains of all orientations side by side.", "While one sign of carrier conducts, the coefficient depends on how the relaxation time changes with energy, and not on its length. The second set of values has scattering in proportion to the density of states, which in doped crystals missed measurements by more, nearly always falling short, and sometimes had the wrong sign.", "Doping only moves the Fermi level in the static crystal's bands, which is crude at 10²¹ per cm³. Phonon drag and polarons are left out, and whether the crystal can be so doped or so heated isn't calculated.", "The remaining notes are on the crystal's structure and ground state.", "The gap in r²SCAN is typically 20 to 30% too narrow, by our tests."], "caution": "Some of these results are doubtful; see the notes after them.", "structure": {"origin_choice": 2, "cell": {"a": 6.821, "c": 8.825}, "sites": [["Li", "8g", 0.25, 0.5037, 0.077], ["Si", "8g", 0.25, 0.0692, 0.3639], ["Si", "8g", 0.25, 0.5668, 0.6203], ["B", "8f", 0.5083, 0.4917, 0.25]], "relaxed_in": "r²SCAN", "starting_structure": "a calculated one from the Materials Project"}, "values": {"net_doping_per_cm3": [1e+18, 1e+19, 1e+20, 1e+21], "seebeck_coefficient_microvolt_per_K": {"300 K": [328, 148, 50, 67], "600 K": [437, 250, 137, 110], "900 K": [558, 368, 224, 143]}, "seebeck_coefficient_with_scattering_by_density_of_states_microvolt_per_K": {"300 K": [278, 104, null, -9], "600 K": [366, 176, 24, -32], "900 K": [439, 244, 74, -18]}, "seebeck_coefficient_by_axis_microvolt_per_K": {"a": {"300 K": [326, 147, 43, 61], "600 K": [431, 242, 123, 109], "900 K": [544, 355, 211, 148]}, "c": {"300 K": [329, 149, 58, 71], "600 K": [446, 259, 153, 112], "900 K": [574, 383, 237, 138]}}, "conductivity_over_relaxation_time_1e18_per_ohm_m_s": {"300 K": [0.098, 0.95, 7.0, 34], "600 K": [0.084, 0.81, 6.0, 32], "900 K": [0.061, 0.59, 4.8, 31]}, "conductivity_over_relaxation_time_by_axis_1e18_per_ohm_m_s": {"a": {"300 K": [0.084, 0.8, 5.6, 22], "600 K": [0.07, 0.67, 4.6, 21], "900 K": [0.048, 0.47, 3.7, 21]}, "c": {"300 K": [0.13, 1.2, 9.8, 57], "600 K": [0.11, 1.1, 8.6, 54], "900 K": [0.086, 0.84, 7.2, 50]}}, "undoped_seebeck_coefficient_microvolt_per_K": {"900 K": null}, "undoped_seebeck_coefficient_with_scattering_by_density_of_states_microvolt_per_K": {"900 K": 690}, "undoped_seebeck_coefficient_by_axis_microvolt_per_K": {"a": {"900 K": null}, "c": {"900 K": 604}}, "undoped_conductivity_over_relaxation_time_1e18_per_ohm_m_s": {"900 K": 0.0034}, "undoped_conductivity_over_relaxation_time_by_axis_1e18_per_ohm_m_s": {"a": {"900 K": 0.0034}, "c": {"900 K": 0.0035}}, "undoped_carriers_of_each_sign_per_cm3": {"900 K": 3.5e+16}, "fermi_level_below_the_valence_band_top_eV": {"300 K": [-0.03, 0.05, 0.23, 0.4], "600 K": [-0.13, 0.0, 0.18, 0.39], "900 K": [-0.27, -0.09, 0.11, 0.36]}, "conductivity_mass_in_electron_masses": {"300 K": [0.29, 0.3, 0.4, 0.83], "600 K": [0.34, 0.35, 0.47, 0.87], "900 K": [0.47, 0.48, 0.58, 0.91]}, "seebeck_mass_in_electron_masses": {"300 K": [0.27, 0.28, 0.37, 2.3], "600 K": [0.32, 0.34, 0.58, 2.0], "900 K": [0.56, 0.58, 0.85, 1.9]}, "highest_power_factor_over_relaxation_time_1e10_W_per_m_K2_s": {"300 K": 15, "600 K": 39, "900 K": 63}, "doping_at_that_power_factor_per_cm3": {"300 K": 8e+20, "600 K": 1e+21, "900 K": 1e+21}, "seebeck_coefficient_at_that_power_factor_microvolt_per_K": {"300 K": 72, "600 K": 110, "900 K": 143}, "with_a_coefficient_of_at_least_100_microvolt_per_K": {"highest_power_factor_over_relaxation_time_1e10_W_per_m_K2_s": {"300 K": 2.1}, "doping_at_that_power_factor_per_cm3": {"300 K": 1e+19}, "seebeck_coefficient_at_that_power_factor_microvolt_per_K": {"300 K": 138}}, "gap_of_these_bands_eV": 1.3}, "ground_state": {"method": "r²SCAN", "program": "dft", "energy_above_hull_meV_per_atom": 5, "magnetic_order": "none"}, "notes_on_the_results": {"notes": ["The bands have a gap of 1.30 eV, against a gap of 1.30 eV without spin–orbit coupling.", "Within 0.3 eV of their top, the valence bands have maxima at Γ (one valley).", "The sums count the calculated bands' states within 1.2 eV of the band edges, with BoltzTraP2's limit on the Fermi function's argument (fd._FD_XMAX) set to 60. For the second set, our script finds the mean squared velocity at each energy in bins of 0.005 meV, on up to eight randomly shifted k-meshes.", "BoltzTraP2 interpolated the bands from 651 k-points that symmetry leaves distinct, and misses further points near the edges by about 3 meV. The crystal's lattice planes lie up to 8.8 Å apart, so each k-point near a band edge was put on a line of 12 across the zone, at right angles to those planes. As a check, the sums were repeated with lines of half as many, and with a Fourier series that is smoother from one line to the next, each time with other random shifts. That changes the given tables of Seebeck coefficients and conductivities by 5% or less, with a coefficient's size taken as at least 86 μV/K and at most 500. Any that it changes by over 5%, or doesn't give, is null, as is an axis's coefficient wherever its conductivity is. So is any mass or power factor that rests on one, or itself changes by over 10%, or whose best doping isn't settled.", "The undoped values hang on the gap, and the coefficient above all on the assumption that electrons and holes have the same relaxation time. At 900 K they hold only for a perfect crystal, since a real one's defects can outnumber so few carriers. At 300 and 600 K so few carriers cross the gap that they aren't given.", "The highest power factor is sought among the dopings of 10¹⁷ to 10²¹ per cm³ that give the coefficient the carriers' own sign, and leave the Fermi level within 0.5 eV of the gap. At 600 and 900 K it is still rising at one of those limits. At 300 K its coefficient is under 100 μV/K in size, so the carriers' own conduction of heat would leave a poor thermoelectric."]}, "run_times": {"this_property": ["r²SCAN+SOC single point with band energies, 4 runs (32 atoms, 36 k-points): from 20 s (bands at 18 k-points) to 70 s (bands at 222 k-points) on 16 vCPUs, summing to 3.1 min.", "r²SCAN+SOC single point with band energies (32 atoms, 36 k-points, bands at 212 k-points): 2.0 min on 16 vCPUs (Intel Xeon).", "BoltzTraP2, band interpolation and Boltzmann transport, 3 runs (32 atoms, 19 bands): from 37 s to 51 s (both of those: 651 irreducible k-points) on 4 vCPUs (AMD EPYC), summing to 2.2 min.", "BoltzTraP2, band interpolation and search for valleys (32 atoms, 19 bands, 445 irreducible k-points): 6 s on 4 vCPUs (AMD EPYC).", "Together these used 91 vCPU-minutes."]}}